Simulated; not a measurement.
{"step": "MoH2Cp2* + H* → MoHCp2* + H2*", "covered_by": "H*, 20 in the cell, or 11.4 a nm²", "abbreviations": {"Cp": "cyclopentadienyl, C5H5"}, "face": "Mo(110)", "about": "Part of a network of reactions for the thermal atomic layer deposition of Mo on itself. The slab was cut from the crystal at rev-vdW-DF2's lattice (a = 3.149 Å), and is 6.7 Å thick, with its lowest 50% of atoms held. In rev-vdW-DF2's tests of this slab with Cl, CO and an adatom, a finer k-mesh than the energies' moved an energy of adsorption by up to 0.03 eV (1.5%), a wider cell (where the site was the same) by 0.02 eV (0.8%), and more held layers by 0.02 eV (0.9%), where the percentages are of those energies' mean size. ", "method": "Plane-wave PAW DFT in our DFT code. rev-vdW-DF2 made the structures and vibrations, from starts that learned potentials proposed, and r²SCAN+rVV10, optB88-vdW and RPBE are single points on those structures. optB88-vdW is close kin to rev-vdW-DF2, so their agreement shows little. RPBE has no dispersion, so it binds large fragments too weakly, to the slab and to each other. A star marks what is adsorbed. Energies are electronic, with no zero-point energy unless they say so. PET-MAD ran with D3 dispersion. The slab is Mo100, with its lowest 50 atoms held, in a cell of 1.75 nm² by 25 Å, with a dipole correction. Its k-mesh is 2×2 shifted for structures and 3×3 for energies, which are extrapolated from a Gaussian smearing of 0.2 eV. Each energy had a search for lower electronic states. rev-vdW-DF2's also tested for a magnet, and the other methods have spin only where it found one. In a bond or a structure the slab's atoms are marked (s) and the layer's (l), and z is from the slab's highest atom under the layer alone. Atoms count as bonded within 1.22 times the sum of their covalent radii plus 0.1 Å, and hollows of different stacking aren't told apart. Wavenumbers are with the slab held still, so by the reduced mass the stretch of a bond to one of its atoms is too low, by up to about half where that atom is much the lighter. The layer is held still too, so the stretch of a heavy atom's bond to one of its light atoms can be several times too low. The layer's copies are spectators, and whatever the equation names is added to them. Every structure has that same count, which stay whole on the slab but are arranged anew, and its energy is taken against the layer alone, as its own search arranged it, which needn't be the lowest way. What is added can squeeze the spectators into the rest of a small cell, which can cost more than on a wide face at this coverage. Only a metal atom that is added, bare or in a complex, may bond to spectators, and not if one of its ligands is their like. Any other bond to one counts as another species, and so as another step. Whether such a layer would form, or last at a process's temperature, isn't tested here. Each reactant and product is at its lowest found, in a cell of its own with the whole layer. But MoH2Cp2* was sought by landing the free molecule, so a lower form may lie behind a barrier. A path may pass through such a form, and the values still count from the given one.", "the_layer_alone_in_rev-vdW-DF2": {"copies_by_their_bonds": {"H to 3 Mo": 20}}, "search": "The learned potential PET-MAD began 18 scans and 40 guesses with the bonds half made, tried tops in 112 further arrangements of the spectators, and refined the lowest. Another search began from a low pose of MoH2Cp2* that DFT had relaxed. DFT tried only the lowest few paths, and a lower one may exist. Moves between sites, of the spectators too, are taken to be faster than the step.", "known_errors": ["Against 15 barriers of small molecules on Ru, Rh, Ir and NiAl, derived from measurements (three are those of functionals that match molecular beams, one of them RPBE), the mean absolute error was 0.41 eV (46% of the mean size) in rev-vdW-DF2, 0.50 (55%) in r²SCAN+rVV10, 0.35 (39%) in optB88-vdW and 0.16 (18%) in RPBE. On average rev-vdW-DF2 put the 7 from the gas 0.56 eV (77%) too low, the 5 splittings on the surface 0.29 eV (31%) too low and the 3 recombinations 0.28 eV (22%) too high. In rev-vdW-DF2, 29 differences between them of over 0.2 eV (0.87 on average) were 58% off, and 86% had the right sign. So rev-vdW-DF2 missed our pass mark (0.2 eV and 25%, with differences under 50% off and 85% right in sign). RPBE met it. Trends between faces are barely tested. No measured case had a halogen, a precursor or a large ligand, or was on Mo or a silicide.", "In all 26 whole reactions that were checked against tabulated enthalpies (of metal halides, carbonyls and RuO₄), all four methods put the way from the gaseous precursor to the film too far uphill, by a mean 1.6 to 1.9 eV a molecule (47% to 57% of the mean size). Their spread doesn't show this error, and how it's shared among the steps is unknown.", "That check is of clean faces. Among spectators only two values were checked, water's binding among O on Ru and CO's barrier to burning among O on Rh (with 0.44 of a layer, against the measured 0.5), and the mean absolute error was 0.18 eV (20% of the mean size) in rev-vdW-DF2, 0.33 (37%) in r²SCAN+rVV10, 0.18 (21%) in optB88-vdW and 0.27 (30%) in RPBE. These are too few for a pass.", "A lower arrangement may exist. A fragment that is no step's reactant has seldom had such a start.", "Of 161 random states and tops on covered faces, a search twice as long from another seed found one lower by over 0.1 eV for 29 (18%), by 1.12 eV at most, and only a higher one for 25. It found one for 1 of the 2 that had none.", "In 14 random cases with no spin in the narrower cells, VASP's r²SCAN+rVV10 gave the saddles' heights over their two ends within 0.008 eV of this program's on average (1.0% of their mean size), and 0.04 eV at worst."], "outcome": "The top is a saddle that was converged on DFT's forces, with a negative curvature along its mode. DFT relaxations from its two sides gave the structures before and after it. Those could stop at 0.05 eV/Å, so either may be a shelf and no true minimum. The saddle's mode hardly changes the reacting Mo–H or H–H distance, so it's mainly another motion, such as a turn, a slide or an approach to the slab.", "top_above_the_reactants_eV": {"covered": {"rev-vdW-DF2": 2.39, "r²SCAN+rVV10": 2.62, "optB88-vdW": 2.34, "RPBE": 2.25, "range": "0.37 eV, 15% of their mean size (0.28 eV without RPBE)"}}, "rates": {"about": "By transition-state theory, at kT/h over the highest in free energy of the top and the two sides, with no tunnelling, diffusion or count of equivalent paths. Where two fragments meet, a constant is per site, and is to be multiplied by both coverages. The adsorbate's atoms vibrate harmonically on a rigid slab, with imaginary modes and those under 50 cm⁻¹ raised to that, which understates the entropy of what is loosely bound. They leave out the layer's own vibrations and the entropy of its arrangements. The products apart have no energy here, so no rise to them is counted.", "°C": [200, 300, 400], "forward": {"rev-vdW-DF2_zero_point_change_to_the_top_eV": -0.01, "rev-vdW-DF2_prefactor_over_the_top_at_300_°C_per_s": "5.7e+12", "log10_rate_constant_per_s": {"rev-vdW-DF2": [-12.6, -8.1, -5.0], "r²SCAN+rVV10": [-15.1, -10.2, -6.8], "optB88-vdW": [-12.1, -7.7, -4.6], "RPBE": [-11.1, -6.9, -4.0], "range": [4.0, 3.3, 2.8], "range_without_RPBE": [3.0, 2.5, 2.2]}}}, "in_rev-vdW-DF2": {"apart": {"MoH2Cp2*": "Mo to 4 Mo; C to 1 Mo (×2); C to 2 Mo (×3); H to 1 Mo (×2)", "H*": "H to 3 Mo"}, "along_the_path": {"before": {"eV_against_the_top_on_the_structures_mesh": -1.06, "parting_Mo1–H23_Å": 1.76, "forming_H23–H24_Å": 1.91, "bonded": "Mo to 3 Mo; C to 2 Mo (×2); H to 1 Mo (×4); H to 3 Mo"}, "top": {"eV_against_the_top_on_the_structures_mesh": 0.0, "parting_Mo1–H23_Å": 2.76, "forming_H23–H24_Å": 0.94, "bonded": "Mo to 3 Mo; C to 2 Mo (×2); H to 1 Mo (×5)"}, "after": {"eV_against_the_top_on_the_structures_mesh": -0.02, "parting_Mo1–H23_Å": 3.01, "forming_H23–H24_Å": 0.9, "bonded": "Mo to 3 Mo; C to 2 Mo (×2); H to 1 Mo (×5)"}}, "at_the_top": {"bonds_to_the_slab_Å": {"Mo1–Mo(s)": [2.96, 3.0, 3.0], "C16–Mo(s)": [2.25, 2.33], "H17–Mo(s)": [2.05], "C18–Mo(s)": [2.26, 2.33], "H19–Mo(s)": [2.04], "H22–Mo(s)": [1.95], "H23–Mo(s)": [1.92], "H24–Mo(s)": [1.84]}, "own_bonds_Å": {"Mo1–C2": 2.38, "Mo1–C4": 2.36, "C2–C4": 1.43, "Mo1–C6": 2.35, "C4–C6": 1.42, "Mo1–C8": 2.37, "C6–C8": 1.43, "Mo1–C10": 2.38, "C2–C10": 1.42, "C8–C10": 1.41, "Mo1–C12": 2.25, "Mo1–C14": 2.46, "C12–C14": 1.42, "C14–C16": 1.48, "C16–H17": 1.15, "C16–C18": 1.5, "C18–H19": 1.15, "Mo1–C20": 2.38, "C12–C20": 1.43, "C18–C20": 1.49, "Mo1–H22": 1.75}, "bader_charge_e": -0.84, "bader_charges_e": {"Mo1": 0.94, "C2": -0.16, "C4": -0.13, "C6": -0.12, "C8": -0.11, "C10": -0.1, "C12": -0.14, "C14": -0.12, "C16": -0.33, "C18": -0.32, "C20": -0.16}, "work_function_eV": {"the_layer_alone": 4.84, "with_it": 3.87}, "wavenumbers_cm-1": "197i 54 70 93 111 122 163 171 198 261 273 297 311 318 329 386 395 530 568 572 575 586 598 743 771 792 801 804 816 817 821 841 868 870 875 891 902 904 910 976 993 1001 1030 1046 1053 1061 1070 1106 1118 1155 1200 1241 1271 1347 1351 1370 1379 1410 1425 1440 1626 1881 2394 2450 3095 3098 3103 3129 3137 3142 3144 3152", "to_the_nearest_spectators_Å": ["H3–H(l) 1.87", "H22–H(l) 1.99", "H24–H(l) 2.04"], "structure_Å": "Mo1 0.00 0.00 2.53; C2 2.05 -1.09 3.07; H3 2.78 -1.56 2.42; C4 2.11 0.25 3.55; H5 2.83 1.01 3.25; C6 1.12 0.38 4.56; H7 0.91 1.28 5.13; C8 0.43 -0.87 4.68; H9 -0.38 -1.10 5.37; C10 1.00 -1.77 3.75; H11 0.71 -2.81 3.59; C12 -1.58 0.95 3.82; H13 -1.40 0.79 4.88; C14 -2.40 0.15 3.00; H15 -2.89 -0.77 3.31; C16 -2.90 1.00 1.89; H17 -4.02 1.25 1.97; C18 -2.05 2.23 1.91; H19 -2.70 3.18 1.97; C20 -1.10 2.04 3.04; H21 -0.51 2.86 3.45; H22 -0.81 -1.46 2.01; H23 0.82 2.45 1.56; H24 1.03 3.35 1.76; Mo(s) 1.19 0.98 0.00; Mo(s) -0.62 -1.62 0.08; Mo(s) -1.52 0.95 0.12; Mo(s) -4.20 0.94 -0.05; Mo(s) -2.37 3.48 -0.03; Mo(s) 0.42 3.54 0.03; H(l) 3.46 -2.56 0.99; H(l) -2.10 -2.62 1.03; H(l) 0.72 5.25 1.08"}}, "notes": ["Some of the clean face's values are from a cell of another width.", "The clean face's top is no saddle.", "The two faces' tops are bound in unlike ways, so their difference includes a change of path."], "doubts": ["Some of these results are doubtful; see the notes after them."], "notes_on_the_results": {"doubts": ["MoH2Cp2* has a ring that lies on the surface, and holds its Mo by only one carbon, so it's well on the way to splitting.", "In rev-vdW-DF2 1 of 7 starts of MoH2Cp2* didn't stay as they were. The lowest of those became MoH2(cyclo[CCHCHCHCH])(Cp)* + H*, 0.32 eV above the given state, which may be short-lived.", "MoH2Cp2* on the clean face has a ring that lies on the slab, and holds its Mo by only one carbon, so it's well on the way to splitting.", "In rev-vdW-DF2 2 of 5 starts of MoH2Cp2* on the clean face didn't stay as they were. The lowest of those became MoH2(cyclo[CCHCHCHCH])(Cp)* + H*, 0.69 eV below the given state, which may be short-lived.", "On PET-MAD 19 of 64 starts of MoH2Cp2* on the clean face broke up, so it may split as it lands. Its state is only the lowest that stayed whole."]}, "run_times": ["a search for a fragment's layers with the learned potential PET-MAD (142 atoms): 2,122 s on 16 vCPUs (AMD EPYC).", "anneals by molecular dynamics, and relaxations with a learned potential, and not DFT (120 atoms): 104 s on one shared H100.", "relaxations with a learned potential, and not DFT (120 atoms): 1 s on one shared H100.", "rev-vdW-DF2 relaxation of a slab in our DFT code, 4 runs (120 atoms): 72 to 83 s each on 16 vCPUs (AMD EPYC).", "rev-vdW-DF2 single point on a slab in our DFT code, with a search for lower electronic states, 4 runs (120 to 144 atoms): 46 to 1,566 s each on 16 vCPUs (AMD EPYC, AMD EPYC 9755).", "a search for a fragment's poses with the learned potential PET-MAD (123 atoms): 732 s on 16 vCPUs (AMD EPYC).", "a search for a step's saddles with the learned potential PET-MAD, 3 runs (124 to 144 atoms): 1,901 to 4,093 s each on 16 vCPUs (AMD EPYC).", "a search for a fragment's poses among spectators with the learned potential PET-MAD (143 atoms): 1,099 s on 16 vCPUs (AMD EPYC).", "rev-vdW-DF2 search for a saddle and its ends in our DFT code, with the learned potential PET-MAD choosing the steps, 2 runs (144 atoms): 3,480 to 4,276 s each on 16 vCPUs (AMD EPYC, AMD EPYC 9755).", "r²SCAN+rVV10 single point on a slab in our DFT code, with a search for lower electronic states, 2 runs (120 to 144 atoms): 276 to 842 s each on 16 vCPUs (AMD EPYC, AMD EPYC 9755).", "optB88-vdW single point on a slab in our DFT code, with a search for lower electronic states, 2 runs (120 to 144 atoms): 72 to 291 s each on 16 vCPUs (AMD EPYC, AMD EPYC 9755).", "RPBE single point on a slab in our DFT code, with a search for lower electronic states, 2 runs (120 to 144 atoms): 81 to 204 s each on 16 vCPUs (AMD EPYC, AMD EPYC 9755).", "rev-vdW-DF2 force constants of an adsorbate by finite differences in our DFT code, 4 runs (144 atoms): 3,123 to 3,463 s each on 16 vCPUs (AMD EPYC 9755)."]}